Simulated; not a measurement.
{"formula": "C12H18FeO6Sn", "space_group": "P-1", "property": "orbital make-up of the electronic states", "method": {"name": "r²SCAN+rVV10, with Löwdin's projections of the states", "program": "our DFT code", "known_error": "In our tests on 61 crystals, our DFT code and VASP agreed within 0.05 eV on a centre and 1 point on a share nine times in ten, but another choice of orbitals often changes a share by 10 to 60% of itself, and typically moves a centre by 0.1 eV, or by 0.3 for an early metal's d and 0.7 for a metal's p."}, "notes": ["Our DFT code projects the states on free atoms' orbitals, made orthogonal by Löwdin's method, and our own script averages over energy, so counts and shares are approximate.", "A shell's centre is the mean energy of the middle 80% of its filled states, over all its element's atoms, and its marks are the means around their 10% and 90% points. Its count includes its share of the bonds, so a formally empty shell has one too.", "What a shell has below the lowest energy that is counted, as in the 2s bands of N, O and F, is left out, so its count can be short.", "Energies are from the valence-band top, and states are counted down to −12 eV, or −17 for Sn 5s. A shell may have gaps between its marks, so its centre is a mean and needn't be a level. Weight in a distant band can pull a mark far out, and the centre too.", "The shares of the highest filled and the lowest empty state are means over any states that are degenerate with them. Those within 0.3 eV can differ, since a flatter band nearby can outweigh that state.", "The rest of the states lies in shells that aren't named, such as most elements' outer s, or in no orbital, as between the atoms. Most metals' empty p shells aren't projected on, so their neighbours' counts and shares take in part of that weight.", "These states are calculated without spin–orbit coupling, which would split Sn 5p.", "The remaining notes are on the crystal's structure and ground state.", "In a crystal of molecules, the gap in r²SCAN+rVV10 was typically 35 to 45% narrower than by G₀W₀ in our tests."], "caution": "The crystal's structure or ground state is in some doubt; see the notes after the results.", "values": {"filled_shells": {"Fe 3d": {"electrons_per_atom": 7.0, "centre_eV": -2.01, "lower_mark_eV": -6.0, "upper_mark_eV": -0.1}, "Sn 5s": {"electrons_per_atom": 1.2, "centre_eV": -5.98, "lower_mark_eV": -9.9, "upper_mark_eV": -2.6}, "Sn 5p": {"electrons_per_atom": 1.4, "centre_eV": -3.83, "lower_mark_eV": -8.0, "upper_mark_eV": -1.1}, "H 1s": {"electrons_per_atom": 0.6, "centre_eV": -4.49, "lower_mark_eV": -7.3, "upper_mark_eV": -3.0}, "C 2p": {"electrons_per_atom": 2.7, "centre_eV": -4.89, "lower_mark_eV": -7.1, "upper_mark_eV": -2.4}, "O 2p": {"electrons_per_atom": 4.5, "centre_eV": -5.29, "lower_mark_eV": -8.6, "upper_mark_eV": -1.3}}, "shares_within_0.3_eV_of_the_valence_band_top_percent": {"Fe 3d": 46, "O 2p": 21, "C 2p": 21, "Sn 5p": 2, "the rest": 11}, "shares_within_0.3_eV_of_the_conduction_band_bottom_percent": {"Fe 3d": 27, "Sn 5s": 23, "C 2p": 15, "O 2p": 13, "H 1s": 2, "Sn 5p": 1, "the rest": 18}, "shares_of_the_highest_filled_state_percent": {"Fe 3d": 46, "C 2p": 21, "O 2p": 20, "Sn 5p": 2, "the rest": 11}, "shares_of_the_lowest_empty_state_percent": {"Fe 3d": 27, "Sn 5s": 23, "C 2p": 15, "O 2p": 13, "H 1s": 2, "Sn 5p": 1, "the rest": 19}}, "structure": {"cell": {"a": 8.702, "b": 10.177, "c": 10.378, "alpha": 108.31, "beta": 92.34, "gamma": 114.44}, "sites": [["Fe", "2i", 0.0056, 0.3813, 0.2042], ["Sn", "2i", 0.0769, 0.1609, 0.1437], ["H", "2i", 0.1352, 0.1458, 0.4727], ["H", "2i", 0.1366, 0.1345, 0.7175], ["H", "2i", 0.1654, 0.9646, 0.6849], ["H", "2i", 0.215, 0.3268, 0.45], ["H", "2i", 0.285, 0.9754, 0.3976], ["H", "2i", 0.2725, 0.3563, 0.9503], ["H", "2i", 0.3333, 0.3015, 0.5736], ["H", "2i", 0.3398, 0.1386, 0.6968], ["H", "2i", 0.3357, 0.9424, 0.8717], ["H", "2i", 0.4021, 0.3418, 0.0783], ["H", "2i", 0.4604, 0.0314, 0.313], ["H", "2i", 0.4137, 0.0893, 0.0383], ["H", "2i", 0.4882, 0.1312, 0.4927], ["H", "2i", 0.4047, 0.6133, 0.5488], ["H", "2i", 0.4644, 0.4075, 0.332], ["H", "2i", 0.4745, 0.3605, 0.9262], ["H", "2i", 0.435, 0.7146, 0.7283], ["H", "2i", 0.5169, 0.1208, 0.899], ["C", "2i", 0.0656, 0.476, 0.7608], ["C", "2i", 0.0771, 0.6686, 0.6558], ["C", "2i", 0.1011, 0.6976, 0.9714], ["C", "2i", 0.2249, 0.5159, 0.2434], ["C", "2i", 0.2254, 0.0902, 0.7389], ["C", "2i", 0.2514, 0.2435, 0.4708], ["C", "2i", 0.2766, 0.134, 0.8936], ["C", "2i", 0.3451, 0.188, 0.3619], ["C", "2i", 0.398, 0.0744, 0.3936], ["C", "2i", 0.36, 0.3087, 0.967], ["C", "2i", 0.393, 0.0675, 0.9277], ["C", "2i", 0.5019, 0.3251, 0.3536], ["O", "2i", 0.1149, 0.384, 0.7384], ["O", "2i", 0.1166, 0.0691, 0.9442], ["O", "2i", 0.1293, 0.6934, 0.5611], ["O", "2i", 0.1695, 0.7401, 0.0844], ["O", "2i", 0.2319, 0.1025, 0.2282], ["O", "2i", 0.366, 0.6102, 0.2704]], "relaxed_in": "r²SCAN+rVV10", "starting_structure": "a measured one from the Crystallography Open Database"}, "ground_state": {"method": "r²SCAN+rVV10", "program": "our DFT code", "energy_above_hull_meV_per_atom": 180, "magnetic_order": "none"}, "notes_on_the_results": {"notes": ["The remaining notes are on the crystal's structure and ground state.", "The crystal's relaxation moved far from the starting structure.", "Its volume ends 8% smaller than in the measured structure from which it began. The calculation leaves out thermal and zero-point expansion."]}, "run_times": {"this_property": ["Our DFT code, r²SCAN+rVV10 single point with density of states (76 atoms, 36 k-points, 294-point k-mesh for the density of states): 5.4 min on 16 vCPUs (Intel Xeon)."]}}